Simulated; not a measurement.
{"material": "β-Al₁.₂₅In₀.₂₅Ga₀.₅O₃/β-Al₀.₅Ga₁.₅O₃ on β-Al₀.₅Ga₁.₅O₃(010)", "family": "junctions of β-Ga₂O₃'s alloys", "design": {"substrate": "beta-Al0.5Ga1.5O3", "face": "010", "first": "beta-Al1.25In0.25Ga0.5O3", "second": "beta-Al0.5Ga1.5O3"}, "junction": "β-Al₁.₂₅In₀.₂₅Ga₀.₅O₃/β-Al₀.₅Ga₁.₅O₃ on β-Al₀.₅Ga₁.₅O₃(010)", "structure": "β-gallia", "substrate": "β-Al₀.₅Ga₁.₅O₃", "face": "(010)", "method": {"program": "dft", "version": "0.2.0 for most permittivities and relaxations of superlattices", "settings": "PAW at 520 eV. Each layer is relaxed in r²SCAN as a strained bulk crystal. Its band edges are those of a dielectric-dependent hybrid, which is PBE0 with its share of exact exchange set once to the inverse of the layer's electronic permittivity in r²SCAN. r²SCAN adds the shifts from a finer k-mesh and from spin–orbit coupling. The potentials at the atoms of an r²SCAN superlattice line up the two layers, whose middles are held while the interfaces relax, and the barriers are the mean of its two interfaces'."}, "check_against_measurements": {"summary": "The barrier for electrons was compared with 10 measured junctions of β-(Al,Ga)₂O₃ on β-Ga₂O₃ (Bhuiyan et al., 2020, 2021 and 2023; Wakabayashi et al., 2018), each a valence offset from photoemission plus measured gaps, with up to 52% Al, which was rounded to eighths. Its mean error was 0.07 eV in a value and 0.12 eV in a change between two junctions, but nine of the ten come from one laboratory and are uncertain by 0.15 to 0.2 eV, and four are on (100), which isn't offered here since its calculated value depends by up to 0.2 eV on where the alloy's cell is cut. The barrier for holes, on which the type of alignment rests, failed its check, and the face's effect, alloys with In or more Al, other substrates and the gaps are unchecked.", "properties": {"barrier for electrons": {"bar": "met", "least_change_taken_as_resolved": "0.2 eV"}}, "failed": {"barrier for holes": "an error in a change of 0.133 eV, against a bar of 0.06 and 0.125 for predicting no change"}}, "warnings": "An alloy is one small ordered cell, the interfaces are undoped, and the atoms don't vibrate. Whether a layer could be grown, or would relax its strain, separate or take another structure, is untested.", "definitions": "The barrier for electrons is the second layer's conduction edge less the first's, and that for holes is the first's valence edge less the second's. Of the four methods, the last is the result, and the only one that the check against measurements speaks of. The substrate only sets the lattice in the plane. Strain is positive under tension, against a lattice that in an alloy is interpolated linearly between calculated ones.", "barriers_from_the_first_layer_into_the_second_eV": {"r²SCAN": {"electrons": -0.238, "holes": -0.011}, "HSE06": {"electrons": -0.18, "holes": -0.035}, "dielectric-dependent hybrid": {"electrons": -0.252, "holes": -0.186}, "that hybrid with spin–orbit coupling": {"electrons": -0.252, "holes": -0.186}}, "calculated_alignment": "straddling (type I)", "layers": [{"material": "β-Al₁.₂₅In₀.₂₅Ga₀.₅O₃", "is_an_ordered_model_of_an_alloy": true, "strains_along_the_cell_vectors_in_the_plane_percent": [0.31, -0.12], "principal_strains_in_the_plane_percent": [-0.41, 0.43], "strain_along_the_growth_percent": -0.1, "mean_bonds_A": {"In–O": 2.125, "Al–O": 1.949, "Al–O in tetrahedra": 1.782, "Ga–O in tetrahedra": 1.836}, "electronic_permittivity_r2scan": 3.31, "share_of_exact_exchange": 0.303, "orbitals_of_the_edges_r2scan": {"valence": {"O 2p": 0.978, "Al 3p": 0.013}, "conduction": {"O 2s": 0.278, "O 2p": 0.116, "In 5s": 0.176, "In 5p": 0.008, "Al 3s": 0.152, "Al 3p": 0.015, "Ga 4s": 0.252}}, "gap_eV": {"r²SCAN": 3.644, "HSE06": 4.741, "dielectric-dependent hybrid": 6.021, "that hybrid with spin–orbit coupling": 6.022}, "structure_before_relaxing_A": {"symbols": ["O", "O", "O", "O", "O", "O", "O", "O", "O", "O", "O", "O", "In", "Al", "Al", "Al", "Al", "Al", "Ga", "Ga"], "cell": [[5.761, 0.0, 0.0], [-2.910677, 11.787965, 0.0], [0.0, 0.0, 3.004811]], "positions": [[0.153448, 1.945014, 0.0], [2.739896, 2.039318, 0.0], [0.036881, 5.846831, 0.0], [2.813442, 5.941134, 0.0], [0.110427, 9.748647, 0.0], [2.696875, 9.842951, 0.0], [4.26878, 0.047152, 1.502406], [1.565766, 3.854665, 1.502406], [4.152213, 3.948968, 1.502406], [-1.30189, 7.838997, 1.502406], [1.284557, 7.933301, 1.502406], [-1.418457, 11.740813, 1.502406], [2.962416, 4.007908, 0.0], [-0.112093, 7.780057, 0.0], [1.343246, 1.886074, 1.502406], [1.507077, 9.901891, 1.502406], [4.318034, 1.060917, 0.0], [-1.467711, 10.727048, 0.0], [-0.012373, 4.833066, 1.502406], [2.862695, 6.954899, 1.502406]]}, "structure_after_relaxing_A": {"symbols": ["O", "O", "O", "O", "O", "O", "O", "O", "O", "O", "O", "O", "In", "Al", "Al", "Al", "Al", "Al", "Ga", "Ga"], "cell": [[5.761, 0.0, 0.0], [-2.910677, 11.787965, 0.0], [0.0, 0.0, 3.00203]], "positions": [[0.129504, 1.696669, 0.0], [2.688818, 1.814711, 0.0], [0.097706, 6.008768, 0.0], [2.849364, 6.117401, 0.0], [0.088458, 9.798489, 0.0], [2.660113, 9.909993, 0.0], [4.244338, 0.018466, 1.501015], [1.424365, 3.697685, 1.501015], [4.348553, 3.890851, 1.501015], [-1.204786, 7.930763, 1.501015], [1.272847, 8.072227, 1.501015], [-1.461953, 11.618006, 1.501015], [2.939005, 3.992407, 0.0], [-0.052311, 7.890189, 0.0], [1.276542, 1.694977, 1.501015], [1.473545, 9.972958, 1.501015], [4.280791, 0.954636, 0.0], [-1.498321, 10.688003, 0.0], [0.045031, 4.945884, 1.501015], [2.901621, 7.16657, 1.501015]]}}, {"material": "β-Al₀.₅Ga₁.₅O₃", "is_an_ordered_model_of_an_alloy": true, "strains_along_the_cell_vectors_in_the_plane_percent": [0.0, 0.0], "principal_strains_in_the_plane_percent": [-0.0, 0.0], "strain_along_the_growth_percent": -0.35, "mean_bonds_A": {"Al–O": 1.939, "Ga–O": 1.987, "Ga–O in tetrahedra": 1.842}, "electronic_permittivity_r2scan": 3.55, "share_of_exact_exchange": 0.282, "orbitals_of_the_edges_r2scan": {"valence": {"O 2p": 0.984, "Ga 3d": 0.011}, "conduction": {"O 2s": 0.308, "O 2p": 0.046, "Al 3s": 0.074, "Ga 4s": 0.559, "Ga 4p": 0.012}}, "gap_eV": {"r²SCAN": 3.394, "HSE06": 4.526, "dielectric-dependent hybrid": 5.583, "that hybrid with spin–orbit coupling": 5.583}, "structure_before_relaxing_A": {"symbols": ["O", "O", "O", "O", "O", "O", "O", "O", "O", "O", "O", "O", "Al", "Al", "Ga", "Ga", "Ga", "Ga", "Ga", "Ga"], "cell": [[5.761, 0.0, 0.0], [-2.910677, 11.787965, 0.0], [0.0, 0.0, 3.007]], "positions": [[0.153448, 1.945014, 0.0], [2.739896, 2.039318, 0.0], [0.036881, 5.846831, 0.0], [2.813442, 5.941134, 0.0], [0.110427, 9.748647, 0.0], [2.696875, 9.842951, 0.0], [4.26878, 0.047152, 1.5035], [1.565766, 3.854665, 1.5035], [4.152213, 3.948968, 1.5035], [-1.30189, 7.838997, 1.5035], [1.284557, 7.933301, 1.5035], [-1.418457, 11.740813, 1.5035], [2.962416, 4.007908, 0.0], [-0.112093, 7.780057, 0.0], [1.343246, 1.886074, 1.5035], [1.507077, 9.901891, 1.5035], [4.318034, 1.060917, 0.0], [-1.467711, 10.727048, 0.0], [-0.012373, 4.833066, 1.5035], [2.862695, 6.954899, 1.5035]]}, "structure_after_relaxing_A": {"symbols": ["O", "O", "O", "O", "O", "O", "O", "O", "O", "O", "O", "O", "Al", "Al", "Ga", "Ga", "Ga", "Ga", "Ga", "Ga"], "cell": [[5.761, 0.0, 0.0], [-2.910677, 11.787965, 0.0], [0.0, 0.0, 2.996331]], "positions": [[0.148571, 1.977294, -0.0], [2.762828, 2.112978, -0.0], [0.02595, 5.896006, -0.0], [2.824373, 5.89196, 0.0], [0.087495, 9.674987, 0.0], [2.701752, 9.810671, 0.0], [4.266325, 0.030011, 1.498166], [1.598847, 3.895765, 1.498166], [4.111105, 3.992489, 1.498166], [-1.260782, 7.795476, 1.498166], [1.251476, 7.8922, 1.498166], [-1.416002, 11.757954, 1.498166], [2.954173, 4.044732, -0.0], [-0.10385, 7.743233, 0.0], [1.365793, 1.907407, 1.498166], [1.48453, 9.880558, 1.498166], [4.314434, 1.085655, -0.0], [-1.464111, 10.702311, 0.0], [-0.021219, 4.838561, 1.498166], [2.871541, 6.949404, 1.498166]]}}], "superlattice": {"thicknesses_A": {"β-Al₀.₅Ga₁.₅O₃": 10.5, "β-Al₁.₂₅In₀.₂₅Ga₀.₅O₃": 10.5}, "atoms_held": [2, 5, 9, 12, 16, 19, 22, 25, 29, 32, 36, 39, 44, 47, 50, 53, 58, 61, 64, 67, 71, 74, 78, 81, 85, 88, 93, 96, 100, 103, 107, 110, 113, 116, 121, 124, 127, 130, 135, 138], "structure_before_relaxing_A": {"symbols": ["O", "O", "O", "O", "O", "O", "O", "O", "O", "O", "O", "O", "O", "O", "O", "O", "O", "O", "O", "O", "O", "O", "O", "O", "O", "O", "O", "O", "O", "O", "O", "O", "O", "O", "O", "O", "O", "O", "O", "O", "O", "O", "Al", "Al", "Al", "Al", "Al", "Al", "Al", "Ga", "Ga", "Ga", "Ga", "Ga", "Ga", "Ga", "Ga", "Ga", "Ga", "Ga", "Ga", "Ga", "Ga", "Ga", "Ga", "Ga", "Ga", "Ga", "Ga", "Ga", "O", "O", "O", "O", "O", "O", "O", "O", "O", "O", "O", "O", "O", "O", "O", "O", "O", "O", "O", "O", "O", "O", "O", "O", "O", "O", "O", "O", "O", "O", "O", "O", "O", "O", "O", "O", "O", "O", "O", "O", "O", "O", "In", "In", "In", "Al", "Al", "Al", "Al", "Al", "Al", "Al", "Al", "Al", "Al", "Al", "Al", "Al", "Al", "Al", "Al", "Al", "Al", "Ga", "Ga", "Ga", "Ga", "Ga", "Ga", "Ga"], "cell": [[5.761, 0.0, 0.0], [-2.910677, 11.787965, 0.0], [0.0, 0.0, 20.994264]], "positions": [[0.148571, 1.977294, -0.0], [0.148571, 1.977294, 2.996331], [0.148571, 1.977294, 5.992662], [0.148571, 1.977294, 8.988993], [2.762828, 2.112978, 2.996331], [2.762828, 2.112978, 5.992662], [2.762828, 2.112978, 8.988993], [0.02595, 5.896006, -0.0], [0.02595, 5.896006, 2.996331], [0.02595, 5.896006, 5.992662], [0.02595, 5.896006, 8.988993], [2.824373, 5.89196, 2.996331], [2.824373, 5.89196, 5.992662], [2.824373, 5.89196, 8.988993], [0.087495, 9.674987, -0.0], [0.087495, 9.674987, 2.996331], [0.087495, 9.674987, 5.992662], [0.087495, 9.674987, 8.988993], [2.701752, 9.810671, 2.996331], [2.701752, 9.810671, 5.992662], [2.701752, 9.810671, 8.988993], [4.266325, 0.030011, 1.498166], [4.266325, 0.030011, 4.494497], [4.266325, 0.030011, 7.490828], [1.598847, 3.895765, 1.498166], [1.598847, 3.895765, 4.494497], [1.598847, 3.895765, 7.490828], [1.598847, 3.895765, 10.487159], [4.111105, 3.992489, 1.498166], [4.111105, 3.992489, 4.494497], [4.111105, 3.992489, 7.490828], [-1.260782, 7.795476, 1.498166], [-1.260782, 7.795476, 4.494497], [-1.260782, 7.795476, 7.490828], [-1.260782, 7.795476, 10.487159], [1.251476, 7.8922, 1.498166], [1.251476, 7.8922, 4.494497], [1.251476, 7.8922, 7.490828], [-1.416002, 11.757954, 1.498166], [-1.416002, 11.757954, 4.494497], [-1.416002, 11.757954, 7.490828], [-1.416002, 11.757954, 10.487159], [2.954173, 4.044732, -0.0], [2.954173, 4.044732, 2.996331], [2.954173, 4.044732, 5.992662], [2.954173, 4.044732, 8.988993], [-0.10385, 7.743233, 2.996331], [-0.10385, 7.743233, 5.992662], [-0.10385, 7.743233, 8.988993], [1.365793, 1.907407, 1.498166], [1.365793, 1.907407, 4.494497], [1.365793, 1.907407, 7.490828], [1.48453, 9.880558, 1.498166], [1.48453, 9.880558, 4.494497], [1.48453, 9.880558, 7.490828], [1.48453, 9.880558, 10.487159], [4.314434, 1.085655, -0.0], [4.314434, 1.085655, 2.996331], [4.314434, 1.085655, 5.992662], [4.314434, 1.085655, 8.988993], [-1.464111, 10.702311, 2.996331], [-1.464111, 10.702311, 5.992662], [-1.464111, 10.702311, 8.988993], [-0.021219, 4.838561, 1.498166], [-0.021219, 4.838561, 4.494497], [-0.021219, 4.838561, 7.490828], [2.871541, 6.949404, 1.498166], [2.871541, 6.949404, 4.494497], [2.871541, 6.949404, 7.490828], [2.871541, 6.949404, 10.487159], [0.129504, 1.696669, 11.988174], [0.129504, 1.696669, 14.990203], [0.129504, 1.696669, 17.992233], [2.688818, 1.814711, 11.988174], [2.688818, 1.814711, 14.990203], [2.688818, 1.814711, 17.992233], [2.688818, 1.814711, 0.0], [0.097706, 6.008768, 11.988174], [0.097706, 6.008768, 14.990203], [0.097706, 6.008768, 17.992233], [2.849364, 6.117401, 11.988174], [2.849364, 6.117401, 14.990203], [2.849364, 6.117401, 17.992233], [2.849364, 6.117401, 0.0], [0.088458, 9.798489, 11.988174], [0.088458, 9.798489, 14.990203], [0.088458, 9.798489, 17.992233], [2.660113, 9.909993, 11.988174], [2.660113, 9.909993, 14.990203], [2.660113, 9.909993, 17.992233], [2.660113, 9.909993, 0.0], [4.244338, 0.018466, 10.487158], [4.244338, 0.018466, 13.489188], [4.244338, 0.018466, 16.491218], [4.244338, 0.018466, 19.493248], [1.424365, 3.697685, 13.489188], [1.424365, 3.697685, 16.491218], [1.424365, 3.697685, 19.493248], [4.348553, 3.890851, 10.487158], [4.348553, 3.890851, 13.489188], [4.348553, 3.890851, 16.491218], [4.348553, 3.890851, 19.493248], [-1.204786, 7.930763, 13.489188], [-1.204786, 7.930763, 16.491218], [-1.204786, 7.930763, 19.493248], [1.272847, 8.072227, 10.487158], [1.272847, 8.072227, 13.489188], [1.272847, 8.072227, 16.491218], [1.272847, 8.072227, 19.493248], [-1.461953, 11.618006, 13.489188], [-1.461953, 11.618006, 16.491218], [-1.461953, 11.618006, 19.493248], [2.939005, 3.992407, 11.988174], [2.939005, 3.992407, 14.990203], [2.939005, 3.992407, 17.992233], [-0.052311, 7.890189, 11.988174], [-0.052311, 7.890189, 14.990203], [-0.052311, 7.890189, 17.992233], [-0.052311, 7.890189, 0.0], [1.276542, 1.694977, 10.487158], [1.276542, 1.694977, 13.489188], [1.276542, 1.694977, 16.491218], [1.276542, 1.694977, 19.493248], [1.473545, 9.972958, 13.489188], [1.473545, 9.972958, 16.491218], [1.473545, 9.972958, 19.493248], [4.280791, 0.954636, 11.988174], [4.280791, 0.954636, 14.990203], [4.280791, 0.954636, 17.992233], [-1.498321, 10.688003, 11.988174], [-1.498321, 10.688003, 14.990203], [-1.498321, 10.688003, 17.992233], [-1.498321, 10.688003, 0.0], [0.045031, 4.945884, 10.487158], [0.045031, 4.945884, 13.489188], [0.045031, 4.945884, 16.491218], [0.045031, 4.945884, 19.493248], [2.901621, 7.16657, 13.489188], [2.901621, 7.16657, 16.491218], [2.901621, 7.16657, 19.493248]]}, "structure_after_relaxing_A": {"symbols": ["O", "O", "O", "O", "O", "O", "O", "O", "O", "O", "O", "O", "O", "O", "O", "O", "O", "O", "O", "O", "O", "O", "O", "O", "O", "O", "O", "O", "O", "O", "O", "O", "O", "O", "O", "O", "O", "O", "O", "O", "O", "O", "Al", "Al", "Al", "Al", "Al", "Al", "Al", "Ga", "Ga", "Ga", "Ga", "Ga", "Ga", "Ga", "Ga", "Ga", "Ga", "Ga", "Ga", "Ga", "Ga", "Ga", "Ga", "Ga", "Ga", "Ga", "Ga", "Ga", "O", "O", "O", "O", "O", "O", "O", "O", "O", "O", "O", "O", "O", "O", "O", "O", "O", "O", "O", "O", "O", "O", "O", "O", "O", "O", "O", "O", "O", "O", "O", "O", "O", "O", "O", "O", "O", "O", "O", "O", "O", "O", "In", "In", "In", "Al", "Al", "Al", "Al", "Al", "Al", "Al", "Al", "Al", "Al", "Al", "Al", "Al", "Al", "Al", "Al", "Al", "Al", "Ga", "Ga", "Ga", "Ga", "Ga", "Ga", "Ga"], "cell": [[5.761, 0.0, 0.0], [-2.910677, 11.787965, 0.0], [0.0, 0.0, 20.994264]], "positions": [[0.177306, 1.846179, -0.074854], [0.159514, 1.947318, 2.973414], [0.148571, 1.977294, 5.992662], [0.19462, 1.853366, 9.054846], [2.754256, 2.101474, 2.983872], [2.762828, 2.112978, 5.992662], [2.735639, 2.061582, 9.025019], [0.048593, 5.963189, 0.025106], [0.025667, 5.90857, 2.996593], [0.02595, 5.896006, 5.992662], [0.050383, 5.950801, 8.961596], [2.812867, 5.893384, 2.990163], [2.824373, 5.89196, 5.992662], [2.815128, 5.897747, 9.006234], [0.057031, 9.743742, -0.043374], [0.089491, 9.680326, 2.996166], [0.087495, 9.674987, 5.992662], [0.094203, 9.705303, 8.980055], [2.69612, 9.82496, 2.982344], [2.701752, 9.810671, 5.992662], [2.69718, 9.822976, 9.010932], [4.249637, 0.038046, 1.485788], [4.266325, 0.030011, 4.494497], [4.272328, 0.04101, 7.499089], [1.580085, 3.876127, 1.493501], [1.598847, 3.895765, 4.494497], [1.589177, 3.884173, 7.488639], [1.51128, 3.77613, 10.361927], [4.104272, 3.993819, 1.53215], [4.111105, 3.992489, 4.494497], [4.111874, 3.987346, 7.458672], [-1.27214, 7.823901, 1.496868], [-1.260782, 7.795476, 4.494497], [-1.267572, 7.805292, 7.485557], [-1.241296, 7.860429, 10.473029], [1.259287, 7.933029, 1.473805], [1.251476, 7.8922, 4.494497], [1.255367, 7.90679, 7.490091], [-1.428744, 11.685696, 1.422268], [-1.416002, 11.757954, 4.494497], [-1.410908, 11.741901, 7.495549], [-1.437514, 11.706509, 10.557065], [2.925942, 4.011457, 0.070354], [2.943758, 4.034579, 3.010438], [2.954173, 4.044732, 5.992662], [2.93265, 4.010989, 8.916744], [-0.107707, 7.76451, 2.997832], [-0.10385, 7.743233, 5.992662], [-0.094822, 7.795397, 8.970457], [1.352257, 1.846684, 1.456398], [1.365793, 1.907407, 4.494497], [1.354203, 1.875478, 7.513475], [1.501959, 9.909975, 1.457927], [1.48453, 9.880558, 4.494497], [1.488258, 9.899824, 7.49647], [1.494252, 9.931153, 10.527311], [4.299458, 1.047098, -0.048713], [4.310483, 1.080026, 2.989393], [4.314434, 1.085655, 5.992662], [4.309075, 1.074561, 9.020395], [-1.461601, 10.708189, 2.977782], [-1.464111, 10.702311, 5.992662], [-1.466772, 10.714991, 9.016268], [-0.030262, 4.85501, 1.496418], [-0.021219, 4.838561, 4.494497], [-0.027097, 4.84956, 7.492327], [2.866964, 6.952654, 1.492757], [2.871541, 6.949404, 4.494497], [2.867671, 6.951665, 7.491885], [2.88259, 7.045134, 10.451724], [0.138493, 1.781825, 11.998586], [0.129504, 1.696669, 14.990203], [0.130645, 1.74882, 17.993993], [2.70803, 1.85896, 11.990201], [2.688818, 1.814711, 14.990203], [2.700391, 1.840164, 17.994658], [2.731186, 2.052974, -0.046036], [0.048608, 5.938956, 11.959343], [0.097706, 6.008768, 14.990203], [0.054393, 5.954227, 18.025813], [2.826679, 6.103128, 12.014131], [2.849364, 6.117401, 14.990203], [2.824287, 6.101685, 17.968849], [2.80784, 5.90414, -0.023987], [0.064086, 9.761222, 12.022028], [0.088458, 9.798489, 14.990203], [0.07692, 9.774247, 18.007724], [2.702127, 9.890349, 12.065034], [2.660113, 9.909993, 14.990203], [2.663464, 9.912723, 17.979041], [2.693213, 9.899515, -0.087329], [4.253738, 0.046956, 10.542208], [4.2501, 0.022158, 13.488303], [4.244338, 0.018466, 16.491218], [4.238758, -0.007262, 19.438376], [1.446826, 3.705445, 13.470733], [1.424365, 3.697685, 16.491218], [1.50382, 3.771705, 19.611559], [4.218574, 3.948503, 10.25394], [4.343274, 3.877116, 13.465058], [4.348553, 3.890851, 16.491218], [4.208928, 3.955288, 19.717948], [-1.201688, 7.903289, 13.491209], [-1.204786, 7.930763, 16.491218], [-1.2413, 7.859581, 19.503643], [1.25141, 7.958387, 10.496341], [1.263588, 8.05734, 13.495564], [1.272847, 8.072227, 16.491218], [1.26774, 8.019405, 19.492009], [-1.451484, 11.648692, 13.504259], [-1.461953, 11.618006, 16.491218], [-1.43892, 11.674976, 19.479736], [2.972885, 4.019994, 11.920694], [2.939005, 3.992407, 14.990203], [2.964264, 4.008906, 18.046628], [-0.078718, 7.830685, 11.97522], [-0.052311, 7.890189, 14.990203], [-0.071603, 7.84863, 18.010836], [-0.095061, 7.8174, 0.009258], [1.337217, 1.798122, 10.529177], [1.289303, 1.731517, 13.505505], [1.276542, 1.694977, 16.491218], [1.333028, 1.775769, 19.462159], [1.46727, 9.959965, 13.506868], [1.473545, 9.972958, 16.491218], [1.467479, 9.932916, 19.462859], [4.303658, 1.000831, 12.019662], [4.280791, 0.954636, 14.990203], [4.293421, 0.968926, 17.976332], [-1.480308, 10.706084, 12.018689], [-1.498321, 10.688003, 14.990203], [-1.4956, 10.692957, 17.997823], [-1.482529, 10.698212, -0.044995], [0.01374, 4.880089, 10.438376], [0.049138, 4.929833, 13.492596], [0.045031, 4.945884, 16.491218], [0.009102, 4.884348, 19.545543], [2.895779, 7.167922, 13.493293], [2.901621, 7.16657, 16.491218], [2.874534, 7.056336, 19.526805]]}}, "run_times": ["r²SCAN relaxation of a strained layer in the DFT code, 2 runs (20 atoms): 26 to 93 s each on 16 vCPUs (Intel Xeon).", "r²SCAN bands and permittivity of a strained layer in the DFT code, 2 runs (20 atoms): 60 to 78 s each on 16 vCPUs (AMD EPYC).", "r²SCAN, HSE06, dielectric-dependent hybrid and spin–orbit levels of a strained layer in the DFT code, 2 runs (20 atoms): 65 to 114 s each on 16 vCPUs (AMD EPYC, Intel Xeon).", "r²SCAN relaxation of the superlattice (140 atoms): 95 s on 16 vCPUs (AMD EPYC)."]}